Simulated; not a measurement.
{"series": "Responses to fields and strains: ZnO with 12 X on cation sites, in a cell of 48 formula units, stress-free", "what_changes": "the element X", "about": "These values are gathered from the members' own records, and the series may have further members that aren't given here. A pair of members is compared in the methods that have both. The methods disagree on it if two put it in opposite orders, each by more than any stated margin, and it's otherwise too close to tell if one is within that margin. Signs are counted likewise. A percentage is null where the mean size is within the margin. Agreement between methods doesn't show that they're right.", "quantities": [{"quantity": "the wurtzite phase's static permittivity along c", "methods_and_checks": ["DFT, for one domain at 0 K, from structures that the learned potential PET-MAD proposed. Each functional has its own relaxations. Against measurements, the static permittivity of stress-free cells in r²SCAN+rVV10 had errors of +12 to +18% (2 values) in ZnO and its alloys."], "members": [{"member": "Mg", "r²SCAN+rVV10": 8.5, "r²SCAN": 8.61, "PBEsol": 9.39, "LDA": 8.81, "HSE06": 8.29}, {"member": "Be", "r²SCAN+rVV10": 9.7, "r²SCAN": 10.0, "PBEsol": 10.41, "LDA": 9.68, "HSE06": 10.55}, {"member": "Ca", "r²SCAN+rVV10": 10.34, "r²SCAN": 10.42, "PBEsol": 11.02, "LDA": 10.5, "HSE06": 9.86}, {"member": "Sr", "r²SCAN+rVV10": 10.99, "r²SCAN": 11.12, "PBEsol": 11.83, "LDA": 11.22, "HSE06": 10.62}, {"member": "Cd", "note": "Its own record lists a doubt. In PBEsol and LDA the wurtzite phase's gap is under 0.6 eV, where a functional's error in the gap can weigh heavily on the responses.", "r²SCAN+rVV10": 10.57, "r²SCAN": 10.67, "PBEsol": 12.63, "LDA": 11.8, "HSE06": 9.7}, {"member": "Mn", "note": "No value in r²SCAN+rVV10. Its gap is under 0.3 eV, so no response was calculated. Its own record lists a doubt. In the wurtzite phase the DFT code warned of lower_energy_magnetic_state.", "HSE06": 9.3}, {"member": "Co", "note": "No value in r²SCAN+rVV10. Its gap is under 0.3 eV, so no response was calculated. Its own record lists a doubt. In the wurtzite phase the DFT code warned of lower_energy_magnetic_state.", "HSE06": 8.84}], "agreement": {"margin": 0.05, "all methods": {"on_each_member's_sign": {"agree": 5, "disagree": 0}, "on_each_pair's_order": {"agree": 6, "disagree": 4}}, "r²SCAN+rVV10 against HSE06": {"on_each_member's_sign": {"agree": 5, "disagree": 0}, "on_each_pair's_order": {"agree": 7, "disagree": 3}, "mean_difference": 0.216, "mean_absolute_difference_as_percent_of_the_mean_size": 5.7, "mean_absolute_difference_in_changes_between_members_as_percent_of_their_mean_size": 67.3}, "r²SCAN against HSE06": {"on_each_member's_sign": {"agree": 5, "disagree": 0}, "on_each_pair's_order": {"agree": 7, "disagree": 3}, "mean_difference": 0.36, "mean_absolute_difference_as_percent_of_the_mean_size": 5.9, "mean_absolute_difference_in_changes_between_members_as_percent_of_their_mean_size": 59.5}, "PBEsol against HSE06": {"on_each_member's_sign": {"agree": 5, "disagree": 0}, "on_each_pair's_order": {"agree": 6, "disagree": 4}, "mean_difference": 1.25, "mean_absolute_difference_as_percent_of_the_mean_size": 13.3, "mean_absolute_difference_in_changes_between_members_as_percent_of_their_mean_size": 113.4}, "LDA against HSE06": {"on_each_member's_sign": {"agree": 5, "disagree": 0}, "on_each_pair's_order": {"agree": 6, "disagree": 4}, "mean_difference": 0.598, "mean_absolute_difference_as_percent_of_the_mean_size": 9.6, "mean_absolute_difference_in_changes_between_members_as_percent_of_their_mean_size": 110.0}}}, {"quantity": "the wurtzite phase's e33, in C/m²", "methods_and_checks": ["DFT, for one domain at 0 K, from structures that the learned potential PET-MAD proposed. Each functional has its own relaxations. Against measurements, the constants e of stress-free cells in r²SCAN+rVV10 had errors of +9 to +43% (3 values) in ZnO and its alloys."], "members": [{"member": "Mg", "r²SCAN+rVV10": 1.41, "r²SCAN": 1.35, "PBEsol": 1.34, "LDA": 1.4, "HSE06": 1.27}, {"member": "Be", "r²SCAN+rVV10": 1.13, "r²SCAN": 1.0, "PBEsol": 1.06, "LDA": 1.16, "HSE06": 0.64}, {"member": "Ca", "r²SCAN+rVV10": 1.83, "r²SCAN": 1.76, "PBEsol": 1.72, "LDA": 1.84, "HSE06": 1.61}, {"member": "Sr", "r²SCAN+rVV10": 1.37, "r²SCAN": 1.36, "PBEsol": 1.4, "LDA": 1.43, "HSE06": 1.31}, {"member": "Cd", "note": "Its own record lists a doubt. In PBEsol and LDA the wurtzite phase's gap is under 0.6 eV, where a functional's error in the gap can weigh heavily on the responses.", "r²SCAN+rVV10": 1.46, "r²SCAN": 1.39, "PBEsol": 1.36, "LDA": 1.44, "HSE06": 1.25}, {"member": "Mn", "note": "No value in r²SCAN+rVV10. Its gap is under 0.3 eV, so no response was calculated. Its own record lists a doubt. In the wurtzite phase the DFT code warned of lower_energy_magnetic_state.", "HSE06": 1.19}, {"member": "Co", "note": "No value in r²SCAN+rVV10. Its gap is under 0.3 eV, so no response was calculated. Its own record lists a doubt. In the wurtzite phase the DFT code warned of lower_energy_magnetic_state.", "HSE06": 1.08}], "agreement": {"margin": 0.015, "all methods": {"on_each_member's_sign": {"agree": 5, "disagree": 0}, "on_each_pair's_order": {"agree": 7, "disagree": 3}}, "r²SCAN+rVV10 against HSE06": {"on_each_member's_sign": {"agree": 5, "disagree": 0}, "on_each_pair's_order": {"agree": 7, "disagree": 3}, "mean_difference": 0.224, "mean_absolute_difference_as_percent_of_the_mean_size": 18.4, "mean_absolute_difference_in_changes_between_members_as_percent_of_their_mean_size": 47.0}, "r²SCAN against HSE06": {"on_each_member's_sign": {"agree": 5, "disagree": 0}, "on_each_pair's_order": {"agree": 7, "disagree": 2, "too_close_to_tell": 1}, "mean_difference": 0.156, "mean_absolute_difference_as_percent_of_the_mean_size": 12.8, "mean_absolute_difference_in_changes_between_members_as_percent_of_their_mean_size": 34.5}, "PBEsol against HSE06": {"on_each_member's_sign": {"agree": 5, "disagree": 0}, "on_each_pair's_order": {"agree": 9, "disagree": 1}, "mean_difference": 0.16, "mean_absolute_difference_as_percent_of_the_mean_size": 13.2, "mean_absolute_difference_in_changes_between_members_as_percent_of_their_mean_size": 36.0}, "LDA against HSE06": {"on_each_member's_sign": {"agree": 5, "disagree": 0}, "on_each_pair's_order": {"agree": 8, "disagree": 1, "too_close_to_tell": 1}, "mean_difference": 0.238, "mean_absolute_difference_as_percent_of_the_mean_size": 19.6, "mean_absolute_difference_in_changes_between_members_as_percent_of_their_mean_size": 45.0}}}, {"quantity": "the wurtzite phase's d33 with its plane clamped, in pm/V", "methods_and_checks": ["DFT, for one domain at 0 K, from structures that the learned potential PET-MAD proposed. Each functional has its own relaxations. Against measurements, the constants d of stress-free cells in r²SCAN+rVV10 had errors of +71 to +122% (2 values) in ZnO and its alloys."], "members": [{"member": "Mg", "r²SCAN+rVV10": 6.9, "r²SCAN": 6.63, "PBEsol": 6.79, "LDA": 6.53, "HSE06": 6.24}, {"member": "Be", "r²SCAN+rVV10": 4.48, "r²SCAN": 4.06, "PBEsol": 4.34, "LDA": 4.31, "HSE06": 2.73}, {"member": "Ca", "r²SCAN+rVV10": 13.42, "r²SCAN": 12.89, "PBEsol": 12.85, "LDA": 12.85, "HSE06": 11.5}, {"member": "Sr", "note": "Its own record lists a doubt. The wurtzite phase's softest strain has a modulus of 18 GPa in r²SCAN+rVV10, 21 GPa in r²SCAN, 21 GPa in PBEsol, 20 GPa in LDA and 27 GPa in HSE06, so the constants d that involve it are uncertain.", "r²SCAN+rVV10": 9.4, "r²SCAN": 9.45, "PBEsol": 10.17, "LDA": 9.52, "HSE06": 8.96}, {"member": "Cd", "note": "Its own record lists a doubt. In PBEsol and LDA the wurtzite phase's gap is under 0.6 eV, where a functional's error in the gap can weigh heavily on the responses.", "r²SCAN+rVV10": 7.9, "r²SCAN": 7.56, "PBEsol": 7.47, "LDA": 7.19, "HSE06": 6.73}, {"member": "Mn", "note": "No value in r²SCAN+rVV10. Its gap is under 0.3 eV, so no response was calculated. Its own record lists a doubt. In the wurtzite phase the DFT code warned of lower_energy_magnetic_state.", "HSE06": 6.03}, {"member": "Co", "note": "No value in r²SCAN+rVV10. Its gap is under 0.3 eV, so no response was calculated. Its own record lists a doubt. In the wurtzite phase the DFT code warned of lower_energy_magnetic_state.", "HSE06": 5.06}], "agreement": {"margin": 0.05, "all methods": {"on_each_member's_sign": {"agree": 5, "disagree": 0}, "on_each_pair's_order": {"agree": 10, "disagree": 0}}, "r²SCAN+rVV10 against HSE06": {"on_each_member's_sign": {"agree": 5, "disagree": 0}, "on_each_pair's_order": {"agree": 10, "disagree": 0}, "mean_difference": 1.19, "mean_absolute_difference_as_percent_of_the_mean_size": 16.4, "mean_absolute_difference_in_changes_between_members_as_percent_of_their_mean_size": 20.0}, "r²SCAN against HSE06": {"on_each_member's_sign": {"agree": 5, "disagree": 0}, "on_each_pair's_order": {"agree": 10, "disagree": 0}, "mean_difference": 0.886, "mean_absolute_difference_as_percent_of_the_mean_size": 12.3, "mean_absolute_difference_in_changes_between_members_as_percent_of_their_mean_size": 14.0}, "PBEsol against HSE06": {"on_each_member's_sign": {"agree": 5, "disagree": 0}, "on_each_pair's_order": {"agree": 10, "disagree": 0}, "mean_difference": 1.09, "mean_absolute_difference_as_percent_of_the_mean_size": 15.1, "mean_absolute_difference_in_changes_between_members_as_percent_of_their_mean_size": 13.5}, "LDA against HSE06": {"on_each_member's_sign": {"agree": 5, "disagree": 0}, "on_each_pair's_order": {"agree": 10, "disagree": 0}, "mean_difference": 0.848, "mean_absolute_difference_as_percent_of_the_mean_size": 11.7, "mean_absolute_difference_in_changes_between_members_as_percent_of_their_mean_size": 17.1}}}, {"quantity": "the wurtzite phase's thickness coupling kt², in %", "methods_and_checks": ["DFT, for one domain at 0 K, from structures that the learned potential PET-MAD proposed. Each functional has its own relaxations. This quantity wasn't checked against measurements in ZnO."], "members": [{"member": "Mg", "r²SCAN+rVV10": 11.4, "r²SCAN": 10.5, "PBEsol": 9.9, "LDA": 10.5, "HSE06": 9.7}, {"member": "Be", "r²SCAN+rVV10": 5.6, "r²SCAN": 4.4, "PBEsol": 4.8, "LDA": 5.5, "HSE06": 1.8}, {"member": "Ca", "r²SCAN+rVV10": 21.1, "r²SCAN": 19.7, "PBEsol": 18.4, "LDA": 20.2, "HSE06": 17.5}, {"member": "Sr", "r²SCAN+rVV10": 11.7, "r²SCAN": 11.5, "PBEsol": 12.0, "LDA": 12.0, "HSE06": 11.1}, {"member": "Cd", "note": "Its own record lists a doubt. In PBEsol and LDA the wurtzite phase's gap is under 0.6 eV, where a functional's error in the gap can weigh heavily on the responses.", "r²SCAN+rVV10": 10.9, "r²SCAN": 10.0, "PBEsol": 8.3, "LDA": 9.0, "HSE06": 8.9}, {"member": "Mn", "note": "No value in r²SCAN+rVV10. Its gap is under 0.3 eV, so no response was calculated. Its own record lists a doubt. In the wurtzite phase the DFT code warned of lower_energy_magnetic_state.", "HSE06": 8.0}, {"member": "Co", "note": "No value in r²SCAN+rVV10. Its gap is under 0.3 eV, so no response was calculated. Its own record lists a doubt. In the wurtzite phase the DFT code warned of lower_energy_magnetic_state.", "HSE06": 6.6}], "agreement": {"margin": 0.15, "all methods": {"on_each_member's_sign": {"agree": 5, "disagree": 0}, "on_each_pair's_order": {"agree": 10, "disagree": 0}}, "r²SCAN+rVV10 against HSE06": {"on_each_member's_sign": {"agree": 5, "disagree": 0}, "on_each_pair's_order": {"agree": 10, "disagree": 0}, "mean_difference": 2.34, "mean_absolute_difference_as_percent_of_the_mean_size": 23.9, "mean_absolute_difference_in_changes_between_members_as_percent_of_their_mean_size": 24.7}, "r²SCAN against HSE06": {"on_each_member's_sign": {"agree": 5, "disagree": 0}, "on_each_pair's_order": {"agree": 10, "disagree": 0}, "mean_difference": 1.42, "mean_absolute_difference_as_percent_of_the_mean_size": 14.5, "mean_absolute_difference_in_changes_between_members_as_percent_of_their_mean_size": 17.3}, "PBEsol against HSE06": {"on_each_member's_sign": {"agree": 5, "disagree": 0}, "on_each_pair's_order": {"agree": 10, "disagree": 0}, "mean_difference": 0.88, "mean_absolute_difference_as_percent_of_the_mean_size": 11.4, "mean_absolute_difference_in_changes_between_members_as_percent_of_their_mean_size": 23.5}, "LDA against HSE06": {"on_each_member's_sign": {"agree": 5, "disagree": 0}, "on_each_pair's_order": {"agree": 10, "disagree": 0}, "mean_difference": 1.64, "mean_absolute_difference_as_percent_of_the_mean_size": 16.7, "mean_absolute_difference_in_changes_between_members_as_percent_of_their_mean_size": 27.1}}}, {"quantity": "the wurtzite phase's C33, in GPa", "methods_and_checks": ["DFT, for one domain at 0 K, from structures that the learned potential PET-MAD proposed. Each functional has its own relaxations. Against measurements, the stiffness of stress-free cells in r²SCAN+rVV10 had errors of −19 to +14% (5 values) in ZnO and its alloys."], "members": [{"member": "Mg", "r²SCAN+rVV10": 204.0, "r²SCAN": 203.0, "PBEsol": 197.0, "LDA": 215.0, "HSE06": 204.0}, {"member": "Be", "r²SCAN+rVV10": 252.0, "r²SCAN": 248.0, "PBEsol": 245.0, "LDA": 268.0, "HSE06": 234.0}, {"member": "Ca", "r²SCAN+rVV10": 136.0, "r²SCAN": 136.0, "PBEsol": 134.0, "LDA": 143.0, "HSE06": 140.0}, {"member": "Sr", "r²SCAN+rVV10": 145.0, "r²SCAN": 144.0, "PBEsol": 138.0, "LDA": 150.0, "HSE06": 147.0}, {"member": "Cd", "note": "Its own record lists a doubt. In PBEsol and LDA the wurtzite phase's gap is under 0.6 eV, where a functional's error in the gap can weigh heavily on the responses.", "r²SCAN+rVV10": 184.0, "r²SCAN": 184.0, "PBEsol": 182.0, "LDA": 200.0, "HSE06": 186.0}, {"member": "Mn", "note": "No value in r²SCAN+rVV10. Its gap is under 0.3 eV, so no response was calculated. Its own record lists a doubt. In the wurtzite phase the DFT code warned of lower_energy_magnetic_state.", "HSE06": 197.0}, {"member": "Co", "note": "No value in r²SCAN+rVV10. Its gap is under 0.3 eV, so no response was calculated. Its own record lists a doubt. In the wurtzite phase the DFT code warned of lower_energy_magnetic_state.", "HSE06": 214.0}], "agreement": {"margin": 1.5, "all methods": {"on_each_member's_sign": {"agree": 5, "disagree": 0}, "on_each_pair's_order": {"agree": 10, "disagree": 0}}, "r²SCAN+rVV10 against HSE06": {"on_each_member's_sign": {"agree": 5, "disagree": 0}, "on_each_pair's_order": {"agree": 10, "disagree": 0}, "mean_difference": 2.0, "mean_absolute_difference_as_percent_of_the_mean_size": 2.9, "mean_absolute_difference_in_changes_between_members_as_percent_of_their_mean_size": 18.8}, "r²SCAN against HSE06": {"on_each_member's_sign": {"agree": 5, "disagree": 0}, "on_each_pair's_order": {"agree": 10, "disagree": 0}, "mean_difference": 0.8, "mean_absolute_difference_as_percent_of_the_mean_size": 2.6, "mean_absolute_difference_in_changes_between_members_as_percent_of_their_mean_size": 15.5}, "PBEsol against HSE06": {"on_each_member's_sign": {"agree": 5, "disagree": 0}, "on_each_pair's_order": {"agree": 10, "disagree": 0}, "mean_difference": -3.0, "mean_absolute_difference_as_percent_of_the_mean_size": 4.1, "mean_absolute_difference_in_changes_between_members_as_percent_of_their_mean_size": 17.6}, "LDA against HSE06": {"on_each_member's_sign": {"agree": 5, "disagree": 0}, "on_each_pair's_order": {"agree": 10, "disagree": 0}, "mean_difference": 13.0, "mean_absolute_difference_as_percent_of_the_mean_size": 7.1, "mean_absolute_difference_in_changes_between_members_as_percent_of_their_mean_size": 29.8}}}]}